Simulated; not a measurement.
{"formula": "Nb3Mn8Zn", "space_group": "Cm", "property": "magnetic ground state among collinear orders", "method": {"name": "r²SCAN", "program": "dft", "known_error": "On metals of V to Ni other than oxides and halides in our tests, it told rightly whether a magnet has a net moment or is an antiferromagnet in 82 of 96, made strong magnets' net moments 14% too large on average, and gave moments to 13 of 22 that have no magnetic order. Its competing phases and elements may have used any of our builds. Put on one zero, their energies agreed within 0.13 meV per atom in nine of ten, but about one magnetic run in fifty ended in another state."}, "notes": ["The moments are spins alone, and a site's is that within a sphere whose radius is about 0.4 of its atom's shortest bond.", "A label such as Nb2 counts that element's sites, in the structure's order.", "Plain r²SCAN's moments in the antiferromagnetic metals that we tested were about right where the measured ones are large, but 1 to 2 μB too high where those are about 2 μB or less. Plain r²SCAN also gives moments, small or large, to many metals that have no magnetic order."], "caution": "Some of these results are doubtful; see the notes after them.", "values": {"magnetic_order": "antiferromagnetic", "kind_of_order_is_decided_in_this_method": true, "net_moment_μB_per_formula_unit": 0.0, "site_moments_μB": {"Nb2": [0.24, -0.24], "Nb1": [0.08, -0.08], "Nb3": [0.29, -0.29], "Mn2": [2.82, -2.82], "Mn3": [2.92, -2.92], "Mn6": [2.9, -2.9], "Mn1": [2.93, -2.93], "Mn5": [2.94, -2.94], "Mn4": [2.98, -2.98]}, "list_of_orders": [{"order": "spins opposed in 2/3 of the Mn–Mn pairs at 2.39 Å, 2/3 at 2.41 Å, all at 2.46 Å, all at 2.49 Å, none at 2.52 Å, none at 2.54 Å and none at 2.56 Å", "energy_meV_per_magnetic_atom": -138}, {"order": "the ground state's order (spins opposed in 2/3 of the Mn–Mn pairs at 2.39 Å, 2/3 at 2.41 Å, all at 2.46 Å, all at 2.49 Å, all at 2.52 Å, none at 2.54 Å and none at 2.56 Å)", "energy_meV_per_magnetic_atom": -129}, {"order": "spins opposed in 2/3 of the Mn–Mn pairs at 2.39 Å, 2/3 at 2.41 Å, 5/6 at 2.46 Å, all at 2.49 Å, 1/3 at 2.52 Å, 2/3 at 2.54 Å and none at 2.56 Å", "energy_meV_per_magnetic_atom": -111}, {"order": "spins opposed in none of the Mn–Mn pairs at 2.39 Å, none at 2.41 Å, all at 2.46 Å, all at 2.49 Å, all at 2.52 Å, none at 2.54 Å and none at 2.56 Å", "energy_meV_per_magnetic_atom": -37}, {"order": "spins opposed in none of the Mn–Mn pairs at 2.39 Å, none at 2.41 Å, half at 2.46 Å, all at 2.49 Å, none at 2.52 Å, none at 2.54 Å and none at 2.56 Å (1.2 to 3.0 μB on Mn)", "energy_meV_per_magnetic_atom": 0}]}, "structure": {"cell": {"a": 8.547, "b": 5.074, "c": 7.958, "beta": 90.75}, "sites": [["Nb", "2a", 0, 0, 0], ["Nb", "2a", 0.0036, 0, 0.6462], ["Nb", "2a", 0.3182, 0, 0.1488], ["Mn", "2a", 0.4884, 0, 0.8209], ["Mn", "2a", 0.6597, 0, 0.0719], ["Mn", "2a", 0.6664, 0, 0.5723], ["Mn", "2a", 0.8396, 0, 0.3193], ["Mn", "4b", 0.0782, 0.2455, 0.3271], ["Mn", "4b", 0.2502, 0.2463, 0.8241], ["Zn", "2a", 0.3271, 0, 0.5128]], "relaxed_in": "r²SCAN", "starting_structure": "a calculated one, made by putting other elements into a structure from the Materials Project or the Crystallography Open Database and relaxing it with the learned potential PET-OMat"}, "ground_state": {"method": "r²SCAN", "program": "dft", "energy_above_hull_meV_per_atom": 64}, "notes_on_the_results": {"notes": ["By their coarse meshes of k-points, the list's energies can be several meV off.", "The crystal's relaxation began in space group P3m1 with 12 atoms in the primitive cell, and didn't keep that symmetry.", "Spins are opposed in all of the Mn1–Mn6 pairs at 2.39 Å and in all of the Mn4–Mn5 pairs at 2.39 Å.", "This is the lowest state found from 67 collinear starts. The list's distances and energies, per Mn, are from rougher runs with fewer k-points, on one structure close to the final one. With the two compared states relaxed and with the full k-points, this state lies 103 meV per Mn below the state that parallel spins led to. The order that is lowest in the list ends 4.0 meV per Mn above this one. Some spins of a parallel start turned over by themselves, so there is no relaxed parallel state to compare with. The list leaves out further states, from +18.6 up.", "By our own fit to the orders' energies, the couplings compete. So a non-collinear order, which this search leaves out, may be lower."]}}